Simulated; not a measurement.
{"formula": "Ba3Ce2ThAs6", "space_group": "C2/m", "property": "electric field gradients and quadrupole couplings", "method": {"name": "r²SCAN+rVV10", "program": "dft", "known_error": "In our tests on 74 crystals, 83 quadrupole couplings of various elements lay typically 10% from the measured ones, and within 25% four times in five, though small ones can be far off."}, "notes": ["The gradients are for atoms at rest. Vzz is the tensor's principal value of largest size. A coupling is the size of eQVzz/h, for the isotope's tabulated quadrupole moment Q (Stone, IAEA, INDC(NDS)-0833, 2021). A site's number counts its element's sites in the structure's order.", "Spin–orbit coupling is left out, which can move the gradients at and beside Ce and Th. In our tests it moved some heavy elements' by next to nothing, and Bi's in Bi₂Se₃ by over half.", "We haven't compared a gradient at Th with measurement, so the known error doesn't cover it.", "The remaining notes are on the crystal's structure and ground state.", "r²SCAN leaves the 4f electron of trivalent Ce at the Fermi level, which can make an insulator a metal. A partly filled 4f shell has several states in r²SCAN, and a calculation can end in one that is up to 0.1 eV per atom above the lowest."], "caution": "Some of these results are doubtful; see the notes after them.", "values": {"sites": {"Ba1": {"Vzz_1e21_V_per_m2": -6.41, "asymmetry": 0.06, "isotope": "137Ba", "quadrupole_coupling_size_MHz": 36.6, "highest_NQR_line_MHz": 18.3}, "Ba2": {"Vzz_1e21_V_per_m2": -6.33, "asymmetry": 0.04, "isotope": "137Ba", "quadrupole_coupling_size_MHz": 36.1, "highest_NQR_line_MHz": 18.1}, "Ce": {"Vzz_1e21_V_per_m2": null}, "Th": {"Vzz_1e21_V_per_m2": 9.6, "asymmetry": 0.01, "isotope": "229Th", "quadrupole_coupling_size_MHz": 722, "highest_NQR_line_MHz": 216}, "As1": {"Vzz_1e21_V_per_m2": 1.92, "asymmetry": 0.81, "Vzz_axis": "at 50° to its shortest bond (to Ce)", "isotope": "75As", "quadrupole_coupling_size_MHz": 14.5, "highest_NQR_line_MHz": 7.98}, "As2": {"Vzz_1e21_V_per_m2": 1.9, "asymmetry": 0.82, "Vzz_axis": "at 49° to its shortest bond (to Ce)", "isotope": "75As", "quadrupole_coupling_size_MHz": 14.3, "highest_NQR_line_MHz": 7.9}}}, "structure": {"cell": {"a": 7.597, "b": 13.159, "c": 7.869, "beta": 108.78}, "sites": [["Ba", "2a", 0, 0, 0], ["Ba", "4g", 0, 0.3338, 0], ["Ce", "4h", 0, 0.1667, 0.5], ["Th", "2d", 0, 0.5, 0.5], ["As", "4i", 0.2327, 0, 0.7088], ["As", "8j", 0.2382, 0.3316, 0.7092]], "relaxed_in": "r²SCAN+rVV10", "starting_structure": "a calculated one from the Alexandria database"}, "ground_state": {"method": "r²SCAN+rVV10", "program": "dft", "energy_above_hull_meV_per_atom": 18, "magnetic_order": "none"}, "notes_on_the_results": {"notes": ["In 10²¹ V/m², Vzz comes out as +4.77 (asymmetry 0.01) at Ce. That isn't given as a value, since the f shell may be partly filled, and this calculation can't be relied on for which of its orbitals are filled.", "By Löwdin's projections, As1's p orbital along the axis of Vzz holds 1.28 electrons, and the two across it 1.30 each on average; As2's p orbital along the axis of Vzz holds 1.28 electrons, and the two across it 1.30 each on average. These counts move charge from anions to cations, so they compare only between sites with like neighbours, and to about 0.03 electron. In our tests an imbalance of under 0.2 electron followed the gradient poorly.", "Where the asymmetry is near 1, Vzz's sign and axis say little.", "The remaining notes are on the crystal's structure and ground state.", "At its size, the gap in r²SCAN+rVV10 is typically 20 to 40% too narrow, by our tests, and can be under half the real one.", "Its Ce comes out tetravalent, with no moment, which is doubtful in a compound without N, O, F or Cl: in our tests Ce was trivalent in all 30 such compounds that had a gap and a measured structure, though most of their formulas ask for that. So the real crystal, if it exists, may have moments on Ce, and then a narrower gap or none, whatever the method's usual error."]}, "run_times": {"this_property": ["r²SCAN+rVV10 single point with electric field gradients (12 atoms, 108 k-points): 48 s on 16 vCPUs (Intel Xeon).", "r²SCAN+rVV10 single point (12 atoms, 108 k-points): 17 s on 16 vCPUs (AMD EPYC).", "Together these used 17 vCPU-minutes."]}}